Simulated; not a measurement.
{"formula": "C10H12Ag2N2O6S8", "space_group": "P2_1/c", "property": "Bader charges", "method": {"name": "r²SCAN+rVV10, with Bader's analysis of the density", "program": "our DFT code", "known_error": "In our tests on over 100 crystals, our DFT code's and VASP's mean charges of an element differed by 0.01 e in the median, and by about 0.3 e at most, in perchlorates, where our DFT code's match a calculation with all the electrons."}, "notes": ["Sites are numbered by element in the order of the structure's list, and are given only where an element's atoms differ by 0.05 e or more.", "A Bader charge is not an oxidation state: in a salt it's usually smaller, and in an alloy it also counts how the atoms share the space.", "Our own script averages the atoms' charges, and gives any maximum of the density on a bond between two like atoms of a non-metal or metalloid to those atoms.", "The remaining notes are on the crystal's structure and ground state.", "r²SCAN+rVV10 puts Cu's and Ag's filled d levels too high, so such a compound's gap is typically 0.6 to 1.1 eV too narrow, and can close."], "caution": "The crystal's structure or ground state is in some doubt; see the notes after the results.", "values": {"mean_charges_e": {"Ag": 0.64, "C": -0.23, "O": -0.56, "N": 0.87, "H": 0.08, "S": 0.21}, "charges_of_unlike_sites_e": {"C1": -0.14, "C2": -0.29, "C3": -0.14, "C4": -0.29, "C5": -0.28, "S1": 0.18, "S2": 0.18, "S3": 0.23, "S4": 0.23}, "mean_basin_volumes_Å3": {"Ag": 20.1, "C": 10.1, "O": 14.0, "N": 5.5, "H": 5.9, "S": 23.7}}, "structure": {"cell": {"a": 14.139, "b": 8.97, "c": 7.853, "beta": 93.56}, "sites": [["Ag", "4e", 0.1243, 0.012, 0.4009], ["C", "4e", 0.1279, 0.5618, 0.4677], ["C", "4e", 0.2993, 0.5855, 0.6543], ["C", "4e", 0.3355, 0.2076, 0.5187], ["C", "4e", 0.3476, 0.5223, 0.7906], ["C", "4e", 0.465, 0.5207, 0.5499], ["O", "4e", 0.0229, 0.2372, 0.3206], ["O", "4e", 0.0405, 0.0757, 0.6493], ["O", "4e", 0.1512, 0.2429, 0.6838], ["N", "4e", 0.0716, 0.195, 0.7179], ["H", "4e", 0.0551, 0.6017, 0.4603], ["H", "4e", 0.1613, 0.5939, 0.3521], ["H", "4e", 0.1306, 0.0581, 0.9883], ["H", "4e", 0.3194, 0.2662, 0.1488], ["H", "4e", 0.2926, 0.2227, 0.9306], ["H", "4e", 0.4109, 0.222, 0.5039], ["S", "4e", 0.1838, 0.6536, 0.6534], ["S", "4e", 0.3032, 0.0133, 0.489], ["S", "4e", 0.3628, 0.6164, 0.4723], ["S", "4e", 0.4685, 0.0142, 0.2701]], "relaxed_in": "r²SCAN+rVV10", "starting_structure": "a measured one from the Crystallography Open Database"}, "ground_state": {"method": "r²SCAN+rVV10", "program": "our DFT code", "energy_above_hull_meV_per_atom": 465, "magnetic_order": "none"}, "notes_on_the_results": {"notes": ["The remaining notes are on the crystal's structure and ground state.", "Its volume ends 5% smaller than in the measured structure from which it began."]}, "run_times": {"this_property": ["Our DFT code, r²SCAN+rVV10 single point with Bader charges (80 atoms, 48 k-points): 58 s on 16 vCPUs (AMD EPYC)."]}}